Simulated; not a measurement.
{"formula": "DyMoO4Cl", "space_group": "C2/m", "property": "point defect", "of": {"defect": "Mo on Dy's site"}, "method": {"name": "r²SCAN supercell at one k-point, searched from several starting structures in PBEsol, corrected for its size, and set against HSE06's band edges", "program": "VASP 6.6.1, with our DFT code for the band edges and the permittivity, and pydefect 0.10.1 for the correction"}, "notes": ["Charges from +3 to −3 were calculated, in a supercell of 56 atoms whose images lie 9.9 Å apart. There, at one mean-value k-point, away from Γ, VASP relaxed 29 defect structures with PBEsol, and then, with r²SCAN, the best at each charge that the defect held. A relaxation stops, often at its first step in the second functional, once it is predicted to gain under 4 meV more in the first or 8 meV in the second, and that gain is counted. One that runs out of steps may have up to 50 meV left. The size correction (after Kumagai and Oba) uses a static permittivity of 8.2 to 9.9 by axis.", "Aligned by the mean electrostatic potential, HSE06's valence-band top lies 0.52 eV below r²SCAN's, and its conduction-band bottom 0.34 eV above r²SCAN's, whose gap is 2.95 eV with the supercell's settings. The 4f electrons of Dy are held in the core, so any band edge, level or trapping that they would bring is left out. Unless it is said below, a deep level stays put while those edges move, so its depth changes by that edge's shift.", "The competing phases have Dy only as trivalent, so a real phase with another valence could raise the defect's least cost.", "Where Mo has a partly filled d or f shell, its levels are less sure, since r²SCAN misplaces such a shell.", "The remaining notes are on the crystal's structure and ground state.", "Dy is calculated as trivalent, with its 4f electrons held in the core, so their moment and levels are left out. Its PAW file is pslibrary's, regenerated with an added f projector that was set by agreement with VASP.", "The gap in r²SCAN is usually too narrow, but the 4f levels that are left out, above all Pr's and Tb's, can really lie inside a wide gap, and make the real one narrower still."], "values": {"host_band_gap_eV": 3.8, "stable_charges": [3, 2, 1, 0], "transition_levels": [{"charges": "+3/+2", "above_valence_band_eV": 0.58, "below_conduction_band_eV": 3.22}, {"charges": "+2/+1", "above_valence_band_eV": 1.34, "below_conduction_band_eV": 2.46}, {"charges": "+1/0", "above_valence_band_eV": 1.72, "below_conduction_band_eV": 2.08}], "formation_energy_with_fermi_level_at_valence_band_top_eV": {"+3": -2.2, "+2": -1.62, "+1": -0.28, "0": 1.44, "-1": 5.45, "-2": 9.16, "-3": 13.81}, "formation_energy_with_fermi_level_in_mid_gap_eV": 1.44, "growth_for_these_energies": {"favours_the_defect": "most", "chemical_potentials_from_elements_at_0_K_eV": {"Mo": -1.51, "Dy": -6.92}, "in_equilibrium_with": ["Cl₂ gas at 1000 K and 1 bar", "solid MoO₂ from the Materials Project"]}, "opposite_growth": {"chemical_potentials_from_elements_at_0_K_eV": {"Mo": -3.34, "Dy": -7.4}, "in_equilibrium_with": ["Cl₂ gas at 1000 K and 1 bar", "solid Dy₂MoO₆ from the Materials Project"], "adds_to_formation_energy_eV": 1.36}, "unpaired_electrons_outside_4f_shells": {"+3": 0, "+2": 1, "+1": 2, "0": 3}, "capture_of_a_carrier": {"charge_before": 1, "captures": "electron", "zero_phonon_line_eV": 2.08, "relaxation_energy_eV": 0.74, "mean_phonon_energy_meV": 65, "huang_rhys_factor": 11.4, "classical_barrier_to_nonradiative_capture_eV": 0.61, "emission_peak_if_radiative_eV": 1.34, "emission_width_at_300_K_eV": 0.56}}, "structure": {"cell": {"a": 10.223, "b": 7.224, "c": 6.82, "beta": 107.25}, "sites": [["Dy", "4i", 0.2229, 0, 0.1105], ["Mo", "4i", 0.3625, 0, 0.7315], ["O", "4i", 0.2953, 0, 0.4654], ["O", "4i", 0.4584, 0, 0.2007], ["O", "8j", 0.1997, 0.3106, 0.1529], ["Cl", "4i", 0.0092, 0, 0.7636]], "relaxed_in": "r²SCAN", "starting_structure": "a calculated one from the Materials Project"}, "ground_state": {"method": "r²SCAN", "program": "our DFT code", "energy_above_hull_meV_per_atom": 0, "magnetic_order_without_4f_moments": "none"}, "notes_on_the_results": {"notes": ["No negative state was found to be stable in the gap (though the crossing (0/−2) lies only 0.06 eV inside the conduction band).", "At a charge of +3, it has 4 O at 1.77 to 1.93 Å and 2 Cl at 2.36 to 2.53 Å, where Dy had 6 O at 2.28 to 2.56 Å and 2 Cl at 2.70 to 2.75 Å (of which 2 O are now 3.22 to 3.32 Å away), and lies 0.4 Å off the site, and one Cl atom has moved 0.9 Å towards the defect's site. At a charge of +2, with one unpaired electron and 79% of the atoms' spin on one Mo, it has 4 O at 1.78 to 2.01 Å and 2 Cl at 2.40 to 2.54 Å, where Dy had 6 O at 2.28 to 2.56 Å and 2 Cl at 2.70 to 2.75 Å (of which 2 O are now 3.12 to 3.22 Å away), and lies 0.4 Å off the site, and one Cl atom has moved 0.9 Å towards the defect's site. At a charge of +1, with two unpaired electrons and 82% of the atoms' spin on one Mo, it has 4 O at 1.96 to 2.07 Å and 2 Cl at 2.41 to 2.52 Å, where Dy had 6 O at 2.28 to 2.56 Å and 2 Cl at 2.70 to 2.75 Å (of which 2 O are now 3.07 to 3.15 Å away), and lies 0.3 Å off the site. At a charge of 0, with three unpaired electrons and 83% of the atoms' spin on one Mo, it has 4 O at 2.02 to 2.19 Å and 2 Cl at 2.47 to 2.52 Å, where Dy had 6 O at 2.28 to 2.56 Å and 2 Cl at 2.70 to 2.75 Å (of which 2 O are now 3.23 Å away), and lies 0.4 Å off the site.", "At a charge of +1 the defect can capture an electron from the conduction-band bottom, which frees 2.08 eV. The atoms then move, by 2.3 amu^½ Å in mass-weighted distance, and give 0.74 eV to phonons, so the emission peaks at 1.34 eV. Of that relaxation, 0.29 eV is the correction for the cell's size, mostly for the ions' polarisation beyond it. The motion and its forces are only those within the cell. By the forces that set off that motion, the phonons' mean energy is 65 meV, and so the Huang–Rhys factor is 11. That makes the band 0.52 eV wide at half its height in the cold, and 0.56 eV at 300 K. The two states' parabolas cross 0.61 eV up, which is the classical barrier to capture without light. Any error in HSE06's gap passes into these energies. Stiff modes rule the phonons' mean energy, so the Huang–Rhys factor is a lower bound. This isn't the light of a transition within Mo's own d or f shells, which wasn't calculated. The electron is taken from its band's edge, though by this method it first traps itself in this crystal, by 0.74 eV, which would lower the zero-phonon line by as much. In our tests in GaN, this method's emission peaks were 0.15 to 0.9 eV too low.", "Cl₂ and O₂ are taken as no richer than at 1000 K and 1 bar, and all else is at 0 K. With the Fermi level less than 0.81 eV above the valence-band top its energy is below zero, so it would form until it had pushed the Fermi level back.", "At a charge of −1 and −2, where it isn't stable, the last carriers may be the band's own, which only so small a cell holds near the defect. The size correction reaches 1.6 eV, so the energy at a charge of +3 is less sure. By this method, the last hole at a charge of +3 is bound hardly more deeply, if at all, than one that traps itself in the perfect crystal, which gains 0.85 eV with its self-interaction avoided. So it may belong or pass to the host, and that charge may not be stable. Each charge's spin was chosen at a k-point that splits degenerate levels, and in PBEsol unless another came close there, so a higher one may be the true one. Only the nearest neighbours are listed, so longer bonds may be left out. In such a compound of Mo, HSE06's gap may be too wide as well as too narrow, and the levels' depths err with it. The edges' error also passes into the formation energies of charged states, and of those with a shallow or localised carrier."], "on_the_method": {"known_error": "This sort of defect wasn't checked systematically, but donors' levels deeper than 0.1 eV were 0.4 eV from measured ones on average, and anion vacancies' 0.6 eV; formation energies were 0.5 eV off for Schottky and Frenkel pairs, nearly all in halides, and a like calculation of neutral oxygen vacancies was 0.8 eV off."}}, "run_times": {"this_property": ["Our DFT code, r²SCAN single point (14 atoms, 48 k-points): 18 s on 4 vCPUs (Intel Xeon).", "Our DFT code, HSE06 single point with band energies (14 atoms, 48 k-points, bands at 5 k-points): 2.0 min on 16 vCPUs (Intel Xeon).", "Our DFT code, r²SCAN single point with band energies (14 atoms, 84 k-points, bands at 4 k-points): 22 s on 4 vCPUs (Intel Xeon).", "Our DFT code, r²SCAN DFPT Γ-point phonons, permittivity and Born charges with their ground state (14 atoms, 48 k-points): 9.4 min on 16 vCPUs (Intel Xeon).", "pydefect, finite-size charge corrections, 33 runs: 2 to 4 s each on 4 vCPUs, summing to 78 s.", "Its runs, timed or not, include those on the perfect crystal, and any on an element, but not those behind its hull of competing phases."]}}